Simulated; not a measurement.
{"formula": "Na7O2I2Cl", "space_group": "I4/mmm", "property": "relaxed structure and formation energy", "method": {"name": "r²SCAN", "program": "dft", "known_error": "On oxides and halides in our tests, it missed measured formation enthalpies by 0.07 eV per atom and volumes by 1% on average. Its competing phases and elements may have used any of our builds. Put on one zero, their energies agreed within 0.13 meV per atom in nine of ten, but about one magnetic run in fifty ended in another state."}, "notes": ["A learned potential took the relaxation's first steps, and DFT finished it. No distortion of lower symmetry was looked for, except any that an order of spins or orbitals brings, so the crystal may be unstable against one.", "The values with spin–orbit coupling rest on a further run, with no atom moved. All the others leave it out.", "The hull is built from a list of measured and predicted phases of these elements, in the same method. Most of those were relaxed by a learned potential and then loosely by DFT, which in a few left the potential's cell as it was.", "A label such as Na1 counts that element's sites, in the structure's order.", "The formation energy is relative to bcc Na, O₂ molecules, solid I₂ and Cl₂ molecules.", "Our list of phases has no other structure of this formula, so none was compared.", "The gap in r²SCAN is typically 20 to 30% too narrow, by our tests."], "values": {"formation_energy_eV_per_atom": -1.533, "energy_above_hull_meV_per_atom": 6, "cohesive_energy_eV_per_atom": 2.95, "band_gap_eV": 2.9, "gap_is_direct": true, "least_direct_gap_eV": 2.9, "density_g_per_cm3": 3.08, "volume_Å3_per_atom": 21.66, "magnetic_order": "none", "formation_energy_with_spin_orbit_eV_per_atom": -1.528, "band_gap_with_spin_orbit_eV": 2.88, "least_direct_gap_with_spin_orbit_eV": 2.88, "dimensions_of_bonding": 3, "is_polar": false, "nearest_neighbours_Å": {"Na–O": 2.23, "Na–Cl": 3.16, "Na–I": 3.23}, "neighbours": {"Na1": "2 O at 2.23 Å (180° apart), 8 Na at 3.16 Å and 4 Cl at 3.23 Å [NaO₂Cl₄ octahedron, uneven bonds]", "Na2": "1 O at 2.27 Å, 5 I (4 at 3.23 and 1 at 3.31 Å) and 4 Na at 3.24 Å [NaOI₅ octahedron]", "Na3": "2 O at 2.28 Å (178° apart), 8 Na (2 at 3.16, 4 at 3.23 and 2 at 3.24 Å), 2 Cl at 3.16 Å and 2 I at 3.36 Å [NaO₂Cl₂I₂ octahedron, uneven bonds, angles 86 to 92°]", "O": "6 Na (1 at 2.23, 1 at 2.27 and 4 at 2.28 Å)", "I": "9 Na (4 at 3.23, 1 at 3.31 and 4 at 3.36 Å)", "Cl": "12 Na (8 at 3.16 and 4 at 3.23 Å)"}, "lowest_mixture_of_other_formulas": [{"formula": "Na3OI", "space_group": "Pm-3m", "share_of_atoms": 0.833, "formation_energy_eV_per_atom": -1.428, "structure_is_by_analogy": true}, {"formula": "NaCl", "space_group": "Fm-3m", "share_of_atoms": 0.167, "formation_energy_eV_per_atom": -2.098, "structure_is_from": "the Materials Project"}], "energy_above_that_mixture_meV_per_atom": 6}, "structure": {"cell": {"a": 4.567, "c": 24.92}, "sites": [["Na", "2a", 0, 0, 0], ["Na", "4e", 0, 0, 0.1804], ["Na", "8g", 0, 0.5, 0.0879], ["O", "4e", 0, 0, 0.0894], ["I", "4e", 0, 0, 0.3132], ["Cl", "2b", 0, 0, 0.5]], "relaxed_in": "r²SCAN", "before_relaxation": {"source": "a calculated one from the Alexandria database", "space_group": "I4/mmm", "cell": {"a": 4.632, "c": 25.336}, "sites": [["Na", "2a", 0, 0, 0], ["Na", "4e", 0, 0, 0.1801], ["Na", "8g", 0, 0.5, 0.0881], ["O", "4e", 0, 0, 0.0893], ["I", "4e", 0, 0, 0.3126], ["Cl", "2b", 0, 0, 0.5]]}}, "notes_on_the_results": {"notes": ["Through its 2 O and 4 Cl, Na1 shares faces with 8 Na, edges with 4 Na, and corners with 22 Na (Na–O/Cl–Na 121 to 180°). Through its 1 O and 5 I, Na2 shares faces with 4 Na, edges with 8 Na, and corners with 17 Na (Na–O/I–Na 116 to 180°). Through its 2 O, 2 I and 2 Cl, Na3 shares faces with 8 Na, edges with 3 Na, and corners with 18 Na (Na–O/Cl/I–Na 116 to 180°).", "No moments survive from a start with parallel spins.", "The band gap is direct, at Γ."]}, "run_times": {"relaxation_and_ground_state": ["The learned potential PET-MAD, first guess at the structure, which DFT may not use (12 atoms): 13 s on 4 vCPUs (AMD EPYC).", "r²SCAN single point, 2 runs (12 atoms): 7 s (25 k-points) and 17 s (49 k-points, spin-polarised) on 4 vCPUs (Intel Xeon).", "r²SCAN relaxation (12 atoms, 49 k-points, 5 steps): 8 s on 4 vCPUs (AMD EPYC).", "r²SCAN relaxation (12 atoms, 144 k-points, 2 steps): 7 s on 16 vCPUs (Intel Xeon).", "r²SCAN single point with band energies, 2 runs (12 atoms, 49 k-points): 7 s (bands at 49 k-points) and 12 s (bands at 3 k-points) on 4 vCPUs.", "r²SCAN+SOC single point with band energies (12 atoms, 25 k-points, bands at 7 k-points): 22 s on 4 vCPUs (Intel Xeon).", "Together these used 7.6 vCPU-minutes."]}}